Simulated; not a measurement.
{"step": "a step that breaks C14–H287 and Al249–H286 and forms C14–H286, Al246–H287 and Al280–H287, which the search gave in place of C• + H₂ → C–H + H", "site": "a dangling bond on C, backed by three Si", "place": "1.0 Å into the 4H-SiC from interface 2, the C face, (000-1), of 4H-SiC under Al₂O₃", "stack": "Al₂O₃ on 4H-SiC(0001)", "model": "The clean cell has 285 atoms and is 11.1 × 11.1 Å in the plane. It repeats 12 Å of 4H-SiC and 12 Å of amorphous Al₂O₃, with no vacuum. The cell is a periodic stack of 12 Å of 4H-SiC(0001), at its own r²SCAN lattice in the plane, and 12 Å of amorphous Al₂O₃, of about 3.1 g/cm³. The channel's two faces have 13 Si–O, 7 C–Al, 6 C–O, 2 C–H and 2 Si–H bonds. The film has just enough oxygen to close every shell. The learned potentials NEP89 and PET-MAD melted the film and cooled it over about 90 ps, with restraints that kept the faces' chosen bonds, the layers and a small dipole, and kept it from crystallising. It was chosen from several such quenches for a clean gap and a weak field in the channel, in r²SCAN. r²SCAN made and undid 12 defects in it, to let it settle, and relaxed its atoms and its period. A real interface has many local structures, and this is only one model. The disorder of so small a cell leaves a built-in field of about 0.9 V/nm in the film, in HSE06, which shifts its levels with depth.", "method": "Plane-wave PAW DFT in our DFT code, with waves that fade out about a cutoff of 510 eV and end at 561, the one k-point (¼, ¼, ¼) and 0.01 eV of Gaussian smearing. A model of springs sketched routes for this step, with its possible partners and the sides from which they meet. PET-MAD and another learned potential followed those, and proposed 2 routes. The meta-GGA r²SCAN took a single point at each one's top, and relaxed the ends of each, with all atoms free in a fixed lattice. It ran a climbing-image nudged elastic band of five inner images on 2 of them, and the one with about the lowest top is given, with a preference for the named bonds and for low ends. The screened hybrid HSE06 then relaxed that route's ends and band again. The values in the double range-separated hybrid HISS and the long-range corrected hybrid LC-ωPBE are single points on HSE06's structures. The values in r²SCAN+rVV10 and the GGA RPBE are single points on r²SCAN's structures. The periodic images of each stage's fitted dipole are removed by this study's own model of layered dielectrics. Every functional's start, top and end were solved with a search for lower electronic states. This is one step at one site of one model, and another mechanism can be lower. The energies have no vibrations, tunnelling or temperature.", "known_errors": "Against 10 measured activation energies of H₂'s reaction with dangling bonds and of the H's loss, with zero-point terms, HSE06 was 0.35 eV off on average (16% of their size). That missed our marks, but beat predicting no change between like cases. The others' mean misses were: HISS 0.36 eV (17%), r²SCAN 0.39 eV (18%). At the Si and Ge of a channel, its barriers counted from H₂ in the gas were on average 0.33 eV too low (21%), and its energies to free an H atom 0.48 eV too high (18%). Some of the measured barriers count from H₂ dissolved in the oxide, which could move that first error by 0.1 eV (6%) either way. Those are all in Si, SiGe, SiC or SiO₂, and no other material's, passivant's or step's energy was checked. In 162 cases drawn at random, a wider search from another seed found a top over 0.1 eV lower in r²SCAN for 11, by up to 1.05 eV (65% of its barrier). In 124 cases, VASP's r²SCAN barrier on the same structures differed by 0.01 eV on average (0.9%). A site alone was relaxed once from the clean stack's structure, with no search for lower forms. ", "notes": ["The path was begun for the named step, so a more direct one between these ends can be much lower.", "In HSE06 and r²SCAN the step between the relaxed ends differs from its name, as H286–H287 is parted at both ends.", "In HSE06 and r²SCAN the H that is given off ends bonded to Al246 and Al280, and not as a free atom.", "In HSE06 and r²SCAN the program warned that an end may lie above its minimum, which would make the barrier from it too low.", "In HSE06 the path passes a well of at least 0.46 eV, so it is more than one step, and only one of its tops was climbed.", "In HSE06 the path dips at least 0.46 eV under its start on that side of the top, so the barrier from that dip is higher.", "In r²SCAN the path passes a well of at least 0.26 eV, so it is more than one step, and only one of its tops was climbed.", "In r²SCAN the path dips at least 0.26 eV under its start on that side of the top, so the barrier from that dip is higher.", "An H lies between its bonds at only one of HSE06's and r²SCAN's tops. So r²SCAN's zero-point terms may not suit the hybrids' barriers, and neither the hybrids' rates nor an isotope ratio is given."], "conventions": "The reaction energy is the end's less the start's. Each is this route's own local minimum, with the reactants or the products side by side, and their lowest form can lie well under it. Atoms keep their numbers in the clean stack, but for added ones and the site's own H, which follow those, and z runs across the layers. Each near atom is given in one periodic image, so a bond may cross the cell's edge. An IAO charge is an atom's charge in our DFT code's intrinsic atomic orbitals.", "bonds_in_HSE06": {"broken": ["C14–H287", "Al249–H286"], "formed": ["C14–H286", "Al246–H287", "Al280–H287"]}, "reverse_barrier_eV": {"HSE06": 0.82, "HISS": 0.72, "LC-ωPBE": 0.72, "r²SCAN": 0.88, "r²SCAN+rVV10": 0.86, "RPBE": 0.96}, "reaction_energy_between_the_separated_parts_eV": {"HSE06": 0.32, "HISS": 0.28, "LC-ωPBE": 0.21, "r²SCAN": 0.51, "r²SCAN+rVV10": 0.47, "RPBE": 0.62}, "agreement_of_the_functionals": {"spread_of_the_barrier": "0.16 eV, or 73% of HSE06's barrier", "all_give_the_reaction_energy_one_sign": true}, "paths": {"HSE06": {"distance_along_it_angstrom": [0.0, 1.97, 3.83, 5.49, 6.61, 8.85, 11.58], "uncorrected_energy_eV": [0.0, -0.02, -0.46, 0.22, -0.1, 0.03, -0.6], "lengths_angstrom": {"C14–H286": [1.97, 2.11, 2.81, 1.89, 1.1, 1.09, 1.09], "C14–H287": [1.09, 1.1, 1.1, 2.33, 2.23, 2.04, 2.34], "Al246–H287": [3.06, 3.14, 3.14, 3.09, 3.24, 2.95, 1.78], "Al249–H286": [1.81, 1.77, 2.27, 2.23, 3.02, 3.05, 2.82], "Al280–H287": [3.07, 3.18, 3.43, 3.84, 4.06, 4.14, 1.79], "H286–H287": [1.54, 1.44, 1.77, 0.76, 1.38, 1.53, 1.99]}}, "r²SCAN": {"distance_along_it_angstrom": [0.0, 2.11, 3.42, 5.26, 7.12, 9.05, 11.27], "uncorrected_energy_eV": [0.0, -0.02, -0.22, -0.26, 0.01, 0.23, -0.65], "lengths_angstrom": {"C14–H286": [1.9, 2.14, 2.34, 1.12, 1.09, 1.09, 1.09], "C14–H287": [1.09, 1.1, 1.15, 2.46, 1.98, 2.03, 2.33], "Al246–H287": [3.05, 3.14, 3.22, 3.48, 3.22, 2.42, 1.74], "Al249–H286": [1.81, 1.78, 2.18, 2.89, 3.13, 2.99, 2.82], "Al280–H287": [3.03, 3.23, 3.53, 3.89, 4.21, 3.72, 1.8], "H286–H287": [1.55, 1.34, 1.22, 1.39, 1.5, 1.45, 1.98]}}}, "hydrogen's_vibrations_in_r²SCAN": {"moving_atoms_with_all_others_held": ["H286", "H287"], "harmonic_modes_per_cm": {"start": [528, 818, 859, 918, 1282, 2937], "top": ["504i", 549, 788, 816, 1118, 2900], "end": [669, 925, 958, 1217, 1286, 2972], "H₂ in the gas": [4437]}, "zero_point_energy_to_add_eV": {"barrier": {"H": -0.073, "D": -0.051}, "reverse_barrier": {"H": -0.115, "D": -0.081}, "reaction_energy": {"H": 0.043, "D": 0.03}}}, "rates": {"about": "Estimates as (kT/h) exp(−barrier/kT), with any zero-point term above, and with no entropy or tunnelling. They are for atoms that already lie as at that end, so the supply of a reactant isn't in them. A barrier under 0.15 eV has none, nor has a path with no top between its ends, or an end that is held or that lies over a dip. The isotope ratio is from the harmonic partition functions of the modes above. An error of 0.1 eV is a factor of 18 at 125 °C, and of 6 at 400 °C.", "reverse at 125 °C": {"log10_per_second": {"r²SCAN": 3.2, "r²SCAN+rVV10": 3.5, "RPBE": 2.2}, "spread_in_decades": 1.3}, "reverse at 400 °C": {"log10_per_second": {"r²SCAN": 7.4, "r²SCAN+rVV10": 7.6, "RPBE": 6.8}, "spread_in_decades": 0.8}}, "electrons_in_HSE06": {"gap of 4H-SiC, eV": 3.13, "start": {"iao_charges": {"H286": 0.02, "H287": 0.18, "C14": -0.95}, "hirshfeld_spins": {"H286": 0.32, "O173": 0.12, "C14": 0.1, "Al249": 0.09}, "localised orbitals over the valence edge of 4H-SiC": [{"eV": 0.2, "spin": "up", "filling": 1.0, "largest_shares": {"H286": 0.22, "C14": 0.12, "O173": 0.11, "C4": 0.05}}, {"eV": 2.65, "spin": "down", "filling": 0.0, "largest_shares": {"H286": 0.37, "O173": 0.1, "C14": 0.08}}]}, "top": {"iao_charges": {"H286": 0.07, "H287": 0.03, "C14": -0.87}, "hirshfeld_spins": {"C14": 0.53}, "localised orbitals over the valence edge of 4H-SiC": [{"eV": -0.04, "spin": "up", "filling": 1.0, "largest_shares": {"C14": 0.16, "C1": 0.05, "O166": 0.05, "C15": 0.04}}, {"eV": 2.26, "spin": "down", "filling": 0.0, "largest_shares": {"C14": 0.45, "H286": 0.07, "H287": 0.07}}]}, "end": {"iao_charges": {"H286": 0.18, "H287": -0.06, "C14": -0.97}, "hirshfeld_spins": {"H287": 0.2, "C10": 0.2, "Al246": 0.08, "C11": 0.08}, "localised orbitals over the valence edge of 4H-SiC": [{"eV": 1.53, "spin": "down", "filling": 0.0, "largest_shares": {"H287": 0.29, "C10": 0.18, "C11": 0.08}}]}}, "ends_in_HSE06": {"start": [{"atom": "H286", "bonds_angstrom": {"Al249": 1.806}}, {"atom": "H287", "bonds_angstrom": {"C14": 1.092}}, {"atom": "C14", "bonds_angstrom": {"H287": 1.092, "Si28": 1.857, "Si26": 1.86, "Si29": 1.897}, "bond_angles_degrees": [102.0, 103.3, 111.1, 112.4, 112.9, 114.2]}], "end": [{"atom": "H286", "bonds_angstrom": {"C14": 1.092}}, {"atom": "H287", "bonds_angstrom": {"Al246": 1.782, "Al280": 1.787}, "bond_angles_degrees": [106.4]}, {"atom": "C14", "bonds_angstrom": {"H286": 1.092, "Si28": 1.862, "Si29": 1.865, "Si26": 1.875}, "bond_angles_degrees": [103.9, 108.3, 109.2, 110.8, 111.0, 113.3]}]}, "near_atoms_in_HSE06_angstrom": {"start": {"H287": [-0.2, -1.01, 0.98], "H286": [0.0, 0.48, 0.62], "O190": [-1.54, 0.39, -0.95], "Al249": [1.25, 1.49, -0.2], "Al193": [-0.4, -0.72, -1.77], "O173": [-0.57, 2.34, 0.46], "C14": [-0.2, -0.85, 2.06], "O256": [1.25, -0.2, -1.06], "O266": [-0.58, -2.33, -0.66], "Si29": [0.26, 0.93, 2.52], "Al224": [-1.36, 2.19, -1.27], "O168": [2.46, -1.76, 0.54], "Al261": [1.02, -2.84, 0.05], "C4": [1.9, 1.45, 1.78], "C15": [-0.99, 2.18, 1.85], "Al246": [-2.95, -0.24, -0.11], "Si26": [-1.93, -1.33, 2.52], "Si28": [1.08, -2.05, 2.67], "C11": [-3.15, -0.11, 1.82], "Al280": [-2.18, -3.07, -0.16], "O198": [-3.38, -1.88, -0.9], "C13": [0.69, -3.69, 1.82], "C10": [-2.33, -3.02, 1.81], "C44": [0.23, 0.94, 4.4], "C41": [-1.92, -1.3, 4.4], "C43": [1.08, -2.03, 4.49]}, "top, those over 0.1 Å from the start": {"H287": [0.0, 0.0, 0.0], "H286": [0.48, -0.35, 0.47], "O190": [-1.66, 0.31, -0.97], "Al249": [1.32, 1.61, -0.19], "Al193": [-0.8, -0.92, -1.89], "O173": [-0.5, 2.15, 0.44], "C14": [-0.18, -0.76, 2.19], "O256": [1.93, 0.32, -1.31], "O168": [2.37, -1.62, 0.5], "Al246": [-3.07, -0.28, -0.1]}, "end, those over 0.1 Å from the start": {"H287": [-1.92, -1.55, 0.67], "H286": [-0.11, -0.74, 0.95], "O173": [-0.51, 2.09, 0.45], "O256": [1.17, -0.21, -0.96], "O266": [-0.56, -2.43, -0.76], "O198": [-3.51, -1.95, -0.96]}}, "other_routes_in_r²SCAN": ["Its top lies 0.21 eV over the given one's, and in it O266–H286 also breaks and H286–H287 doesn't change as named."], "run_times": ["r²SCAN relaxation in our DFT code (285 atoms): 49 s on 16 vCPUs (AMD EPYC).", "r²SCAN single point with a search for lower states in our DFT code, 5 runs (284 to 286 atoms): 80 to 152 s each on 16 vCPUs (AMD EPYC, Intel Xeon).", "sketches of the reaction's routes from a model of springs: 3 s on 2 vCPUs (AMD EPYC).", "searches for saddles and their ends with a learned potential, and not DFT (286 atoms): 16 s on one shared H100.", "r²SCAN single point in our DFT code, 2 runs (286 atoms): 49 to 54 s each on 16 vCPUs (AMD EPYC).", "r²SCAN relaxation of a reaction's end in our DFT code, 8 runs (284 to 286 atoms): 171 to 604 s each on 16 vCPUs (AMD EPYC, Intel Xeon).", "search of the reaction's routes with the learned potential PET-MAD (286 atoms): 1,650 s on 16 vCPUs (AMD EPYC).", "r²SCAN elastic band in our DFT code, 2 runs (286 atoms): 2,463 to 3,073 s each on 16 vCPUs (AMD EPYC, Intel Xeon).", "HSE06 relaxation in our DFT code (285 atoms): 221 s on 16 vCPUs (AMD EPYC).", "HSE06 single point with a search for lower states in our DFT code, 5 runs (284 to 286 atoms): 26 to 36 s each on one H200.", "HSE06 relaxation of a reaction's end in our DFT code, 3 runs (284 to 286 atoms): 17 to 22 s each on one H200.", "HSE06 elastic band in our DFT code (286 atoms): 325 s on one H200.", "HISS single point with a search for lower states in our DFT code, 5 runs (284 to 286 atoms): 42 to 75 s each on one H200.", "RPBE single point with a search for lower states in our DFT code, 5 runs (284 to 286 atoms): 59 to 403 s each on 16 vCPUs (AMD EPYC, Intel Xeon).", "r²SCAN+rVV10 single point with a search for lower states in our DFT code, 5 runs (284 to 286 atoms): 79 to 342 s each on 16 vCPUs (AMD EPYC, Intel Xeon).", "LC-ωPBE single point with a search for lower states in our DFT code, 5 runs (284 to 286 atoms): 56 to 67 s each on one H200.", "r²SCAN displacements of hydrogen in our DFT code, 3 runs (286 atoms): 501 to 834 s each on 16 vCPUs (AMD EPYC, Intel Xeon)."]}